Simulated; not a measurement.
{"formula": "Mn3FeRh4", "space_group": "Pmmm", "property": "orbital make-up of the electronic states", "method": {"name": "r²SCAN, with Löwdin's projections of the states", "program": "our DFT code", "known_error": "In our tests on 61 crystals, our DFT code and VASP agreed within 0.05 eV on a centre and 1 point on a share nine times in ten, but another choice of orbitals often changes a share by 10 to 60% of itself, and typically moves a centre by 0.1 eV, or by 0.3 for an early metal's d and 0.7 for a metal's p."}, "notes": ["Our DFT code projects the states on free atoms' orbitals, made orthogonal by Löwdin's method, and our own script averages over energy, so counts and shares are approximate.", "A shell's centre is the mean energy of the middle 80% of its filled states, over all its element's atoms, and its marks are the means around their 10% and 90% points. Its count includes its share of the bonds, so a formally empty shell has one too.", "Energies are from the Fermi level, and states are counted down to −12 eV. A shell may have gaps between its marks, so its centre is a mean and needn't be a level. Weight in a distant band can pull a mark far out, and the centre too.", "Densities of states are of both spins, and are converged to about 5%, except beside narrow peaks and in dips. Those at the Fermi level are averaged over about 0.1 eV, so beside a steep edge they take in its tail.", "The rest of the states lies in shells that aren't named, such as most elements' outer s, or in no orbital, as between the atoms. Most metals' empty p shells aren't projected on, so their neighbours' counts and shares take in part of that weight.", "The remaining notes are on the crystal's structure and ground state.", "r²SCAN puts the magnetic metals Cr, Fe and Co too low in energy beside many of their compounds, so one that has been made can seem unstable, most of all where that element is among its competing phases.", "r²SCAN can give a metal moments that are too large, or that the real one lacks, and can choose the wrong order.", "r²SCAN's large moments on Mn made several metals' volumes over 5% too large in our tests."], "caution": "The crystal's structure or ground state is in some doubt; see the notes after the results.", "values": {"filled_shells": {"Mn 3d": {"electrons_per_atom": 5.5, "centre_eV": -2.74, "lower_mark_eV": -4.7, "upper_mark_eV": -0.9}, "Fe 3d": {"electrons_per_atom": 6.4, "centre_eV": -3.93, "lower_mark_eV": -5.5, "upper_mark_eV": -1.6}, "Rh 4d": {"electrons_per_atom": 8.5, "centre_eV": -2.69, "lower_mark_eV": -4.8, "upper_mark_eV": -0.9}}, "states_at_the_fermi_level_per_eV_per_atom": 0.4, "mean_states_per_eV_per_atom_in_ranges_from_the_fermi_level": {"−1.5 to 0 eV": 1.08, "−0.3 to 0 eV": 0.55, "0 to 0.3 eV": 0.4, "0 to 1.5 eV": 0.64}, "shares_at_the_fermi_level_percent": {"Rh 4d": 49, "Mn 3d": 26, "Fe 3d": 4, "the rest": 22}, "states_at_the_fermi_level_per_eV_per_atom_of_its_element": {"Mn 3d": 0.27, "Fe 3d": 0.12, "Rh 4d": 0.39}}, "structure": {"cell": {"a": 3.065, "b": 4.252, "c": 8.525}, "sites": [["Mn", "1a", 0, 0, 0], ["Mn", "2r", 0, 0.5, 0.2494], ["Fe", "1c", 0, 0, 0.5], ["Rh", "1f", 0.5, 0.5, 0], ["Rh", "1h", 0.5, 0.5, 0.5], ["Rh", "2s", 0.5, 0, 0.2552]], "relaxed_in": "r²SCAN", "starting_structure": "a calculated one from the Alexandria database"}, "ground_state": {"method": "r²SCAN", "program": "our DFT code", "energy_above_hull_meV_per_atom": 1, "magnetic_order": "antiferromagnetic"}, "notes_on_the_results": {"notes": ["Within 1.5 eV of the Fermi level the density of states, per eV and atom and averaged over about 0.1 eV, is highest (2.06) at the lower end of that range. Within 1.5 eV of the Fermi level it is lowest (0.39) at +0.10 eV.", "The remaining notes are on the crystal's structure and ground state.", "In its magnetic order, a distortion shifts atoms by up to 0.02 Å, which is averaged out in the structure that is given.", "The ground state leaves out spin–orbit coupling, which is strong on Rh, and can change or remove the moments, and with them the order and any gap."]}, "run_times": {"this_property": ["Our DFT code, r²SCAN single point with density of states (16 atoms, 288 k-points, 1,344-point k-mesh for the density of states, spin-polarised): 9.3 min on 16 vCPUs (Intel Xeon)."]}}